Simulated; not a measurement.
{"formula": "Y2HfNbN4", "space_group": "P2/m", "property": "optical response and colour of a metal", "method": {"name": "r²SCAN", "program": "dft", "known_error": "In our tests on 21 metals, its reflectance near 633 nm missed the measured one by 4 percentage points in the median, but by 19 to 28 in copper, TiN and AuAl₂, and in an earlier test by 38 in VN."}, "notes": ["The spectrum is that of independent particles, without local fields or spin–orbit coupling. The free electrons' damping isn't calculated, but taken as 0.1 eV. The transitions between bands are smeared by 0.1 eV, and their lifetimes, which would smooth peaks and dips, are left out.", "A reflectance is a flat surface's at normal incidence, and the colour is that of its mirror reflection in daylight. They and ε are means over polarisations. The film is free-standing and has that mean ε, and the sunlight is AM1.5G. The sphere is far smaller than the wavelength, and a value for a range is a mean over photon energy.", "The lowest plasmon is taken as the first energy at which ε₁ rises through zero with an ε₂ under 2, or under 5 if that zero is sharp. The strongest peak of energy loss can lie far higher."], "values": {"unscreened_plasma_energy_of_free_electrons_eV": 5.13, "least_unscreened_plasma_energy_over_polarisations_eV": 4.65, "polarisation_of_plasmon_and_onset": "in the direction in which the crystal conducts best", "lowest_plasmon_eV": 2.57, "interband_onset_eV": null, "width_of_clear_window_above_plasmon_eV": 0.0, "reflectance_percent": {"450 nm": 23, "550 nm": 57, "633 nm": 68, "650 nm": 69}, "permittivity_at_633_nm": {"ε1": -7.1, "ε2": 5.9}, "interband_ε2": {"0.5 eV": 36, "0.75 eV": 23, "1 eV": 30, "1.25 eV": 20, "1.5 eV": 10, "2 eV": 5.3, "3 eV": 3.2, "5 eV": 3.6}, "plasmonic_quality_−ε1/ε2_at_633_nm": 1.2, "colour_CIELAB": {"L*": 80, "a*": -2, "b*": 38, "C*": 38}, "sunlight_absorbed_by_an_opaque_piece_percent": 36, "daylight_through_a_10_nm_film_percent": 61, "width_of_hyperbolic_range_eV": 0.0, "absorption_of_a_small_sphere_in_water_um2_per_um3": {"400 to 700 nm": 42, "700 to 1350 nm": 5.1}, "mean_interband_ε2_from_800_to_2500_nm": 24}, "structure": {"cell": {"a": 5.676, "b": 3.268, "c": 5.744, "beta": 109.19}, "sites": [["Y", "1a", 0, 0, 0], ["Y", "1e", 0.5, 0.5, 0], ["Hf", "1f", 0, 0.5, 0.5], ["Nb", "1g", 0.5, 0, 0.5], ["N", "2m", 0.2405, 0, 0.7263], ["N", "2n", 0.2562, 0.5, 0.2728]], "relaxed_in": "r²SCAN", "starting_structure": "a calculated one from the Alexandria database"}, "ground_state": {"method": "r²SCAN", "program": "dft", "energy_above_hull_meV_per_atom": 56, "magnetic_order": "none"}, "notes_on_the_results": {"notes": ["The free electrons' plasma energy is 5.13 eV (5.4 along b, 5.4 at 33° from a and 4.6 at 52° from c). The plasmon is given for light polarised in the direction in which the crystal conducts best. With the transitions between bands, the lowest plasmon lies at 2.57 eV, where that polarisation's ε₁ rises through zero and ε₂, with the free electrons' part, is 2.3. With such a loss a zero counts only if its width is under a fifth of its energy, and this one's width is 0.50 eV.", "Up to 8 eV, the mean ε₂ of the transitions between bands has local peaks of 33 at 1.1 eV and 3.9 at 4.0 eV. For light polarised in the direction in which the crystal conducts best, the ε₂ of the transitions between bands is already over 1 at 0.3 eV, the lowest energy that is looked at, so no onset is given. It is over 1 at the plasmon, so no clear window, in which it would stay under 1, opens there.", "At 633 nm, by axis, ε is −9.1 + 7.0i at 36° from c, −6.2 + 3.3i along b and −6.1 + 7.4i at 17° from a. Depending on the polarisation, the reflectance runs from 60 to 73%, a contrast of 13 points.", "Between 0.5 and 5 eV, a small sphere of it in water absorbs with its most prominent peak at 2.40 eV, where its cross-section for each volume is 66 μm² per μm³ and ε is −3.5 + 3.4i for the polarisation that absorbs most. The sphere's plasmon needs ε₁ near −3.5 and a small ε₂.", "From 0.79 eV to 1.07 eV, ε₁ is negative for one polarisation and positive for another, and that is the widest of several such stretches. But to count as hyperbolic it has to be larger in size than ε₂ in both, and no such range is 0.05 eV wide. Within that stretch it comes nearest at 0.88 eV, where ε is −53 + 23i along b and 17 + 24i nearly perpendicular to the ab plane."]}, "run_times": {"this_property": ["r²SCAN single point with independent-particle optics (8 atoms, 616 k-points, 308-point k-mesh for the optics, 95 bands, k·p interpolation between the k-points): 2.5 min on 4 vCPUs (Intel Xeon)."]}}